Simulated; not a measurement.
{"formula": "CaSi2O5", "space_group": "P-1", "property": "large polarons", "method": {"name": "r²SCAN, by Fröhlich's model and Feynman's solution of it, from the band masses, the Born charges and the vibrations at Γ", "program": "dft", "known_error": "In our tests on six simple semiconductors and halides, the electrons' coupling lay within 20% of the value that follows from measurements in five (listed by Devreese, arXiv:cond-mat/0004497) and was half of it in CuCl (whose measured phonon we took from memory), and holes, edges of d or f bands and compounds of Pb, Bi or Po weren't tested."}, "notes": ["Masses are in electron masses, at the polar phonons' energy from each band edge, and α is the Fröhlich coupling. The model leaves out short-range forces, which can trap a carrier whatever its α.", "Here k is in the reciprocal vectors of the cell that is given.", "The remaining notes are on the crystal's structure and ground state.", "The measured crystal that matches it was made under high pressure, and may be only metastable at normal pressure.", "The gap in r²SCAN is typically 20 to 30% too narrow, by our tests."], "values": {"electron_frohlich_coupling": 1.99, "electron_polaron_binding_meV": 172, "electron_polaron_mass_m_e": 0.71, "hole_frohlich_coupling": 5.99, "hole_polaron_binding_meV": null, "hole_polaron_mass_m_e": null, "mean_longitudinal_polar_phonon_meV": 84}, "structure": {"cell": {"a": 6.52, "b": 7.243, "c": 7.55, "alpha": 69.52, "beta": 81.63, "gamma": 84.79}, "sites": [["Ca", "2i", 0.113, 0.5291, 0.2135], ["Ca", "2i", 0.3181, 0.9587, 0.3202], ["Si", "1a", 0, 0, 0], ["Si", "1h", 0.5, 0.5, 0.5], ["Si", "2i", 0.158, 0.1841, 0.5785], ["Si", "2i", 0.3, 0.7468, 0.778], ["Si", "2i", 0.3739, 0.3016, 0.93], ["O", "2i", 0.0251, 0.8478, 0.2418], ["O", "2i", 0.0696, 0.199, 0.3869], ["O", "2i", 0.1204, 0.8054, 0.9339], ["O", "2i", 0.2167, 0.4961, 0.9002], ["O", "2i", 0.2496, 0.3998, 0.5386], ["O", "2i", 0.2536, 0.1003, 0.9853], ["O", "2i", 0.3263, 0.9984, 0.6338], ["O", "2i", 0.3846, 0.6893, 0.5809], ["O", "2i", 0.4499, 0.6573, 0.2553], ["O", "2i", 0.4778, 0.2761, 0.1231]], "relaxed_in": "r²SCAN", "starting_structure": "a measured one from the Crystallography Open Database"}, "ground_state": {"method": "r²SCAN", "program": "dft", "energy_above_hull_meV_per_atom": 62, "magnetic_order": "none"}, "notes_on_the_results": {"notes": ["ε∞ is 3.05 and ε₀ is 9.33, and 1/ε∞ − 1/ε₀, as a mean over directions, is 0.220. The longitudinal polar modes that screen most lie between 35 and 133 meV. One mean stands for them only roughly.", "Electrons, at Γ: the conductivity mass is 0.48, and α uses ⟨√m⟩² = 0.47. Summed over the polar modes, α is 1.99, and with a mean phonon of 84 meV the length √(ħ/2mω) is 9.8 Å. The polaron is bound by 172 meV, and its mass is 0.71.", "Holes, at the zone-boundary point k = (0.5, 0, 0.5): the conductivity mass is 4.4, and α uses ⟨√m⟩² = 4.3. Summed over the polar modes, α is 5.99, and with a mean phonon of 84 meV the length √(ħ/2mω) is 3.2 Å. The polaron is bound by 563 meV, and its mass is 49. With the band's anisotropy, the coupling adds to the polaron's mass, to first order, as α = 7.68 would in a round band. By direction and band, the masses run from about 1.6 to 19 or more, so one mass stands for them only roughly. The polaron's binding and mass count as no value, since so strongly coupled a carrier may well trap itself and hop, which a large polaron's model doesn't describe. Many carriers would lie further from the edge than the band was followed, so the conductivity mass and the polaron's mass are rough.", "Each band within 0.12 eV of an edge is calculated out to 0.4 Å⁻¹ from it, and interpolated smoothly between the calculated directions. The conductivity mass is from the carriers' mean squared speed in those bands, by Boltzmann's weights. Their kT is set to two fifths of the phonons' energy, so that a parabolic band's current would be carried at that energy.", "For the coupling and the range of masses, a band is taken as a parabola in each direction, which understates α and the polaron's mass where it flattens further out. Where it doesn't reach the phonons' energy, the parabola is fitted where it comes nearest to that, and is rough. In the coupling, a split-off band counts by its Boltzmann factor at 300 K, or is left out if it's over 0.04 eV away and flat in some direction. A polaron's mass is the conductivity mass times the factor that Feynman's whole solution gives for the ellipsoid that best fits its band."]}, "run_times": {"this_property": ["r²SCAN DFPT Γ-point phonons, permittivity and Born charges with their ground state (32 atoms, 36 k-points): 39 min on 16 vCPUs (AMD EPYC).", "r²SCAN single point with band energies, 2 runs (32 atoms, 36 k-points, bands at 189 k-points): 46 to 51 s each on 16 vCPUs.", "Together these used 11 vCPU-hours."]}}